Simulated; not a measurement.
{"formula": "Y2Se", "space_group": "P-3m1", "property": "a calculation that gave no result", "of": {"calculation": "magnetocrystalline anisotropy", "settings": {"functional": "r2SCAN", "self-consistent": false}}, "method": {"name": "magnetocrystalline anisotropy, for the crystal as relaxed in r²SCAN+rVV10", "program": "dft"}, "notes": ["The remaining notes are on the crystal's structure and ground state.", "r²SCAN+rVV10 can give a metal moments that are too large, or that the real one lacks, and can choose the wrong order."], "structure": {"cell": {"a": 3.847, "c": 6.484}, "sites": [["Y", "2d", "1/3", "2/3", 0.2816], ["Se", "1a", 0, 0, 0]], "relaxed_in": "r²SCAN+rVV10", "starting_structure": "a calculated one from the Alexandria database"}, "ground_state": {"method": "r²SCAN+rVV10", "program": "dft", "energy_above_hull_meV_per_atom": 0, "magnetic_order": "antiferromagnetic"}, "notes_on_the_results": {"notes": ["The anisotropy is not settled, since the spins' response to spin–orbit coupling could not be solved."]}, "run_times": {"this_calculation": ["r²SCAN single point with force-theorem magnetic anisotropy, stopped by an error (6 atoms, 300 k-points, spin-polarised): 17 s on 16 vCPUs (AMD EPYC)."]}}